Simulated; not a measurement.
{"film": "amorphous InGaZnO₄ (cooled at 270 K/ps)", "defect": "none", "method": "Plane-wave PAW DFT in VASP 6.6.1, with the potentials In_d, Ga_d_GW, Zn, O and H, at 450 eV, in a periodic amorphous cell of about 72 metal atoms, made self-consistent at the one k-point (¼, ¼, ¼). Each run begins with a rough one in PBEsol, which in a charged cell gives a BRMIX warning, as it starts from neutral atoms. Every run is a single point at a structure that r²SCAN relaxed in our DFT code, in a cell that a learned potential had quenched. r²SCAN and LAK are meta-GGAs, and HSE06 is a screened hybrid. A quadrupole coupling, as NMR sees it, is C_Q = eQV_zz/h, where V_zz is the largest principal value in size of the electric field gradient at the nucleus, with the atoms at rest and no spin. η is that tensor's asymmetry, from 0 to 1, and near 1 the sign of C_Q means little. Q is 2.85783 for ²H, −25.58 for ¹⁷O, 772 for ¹¹⁵In, 107 for ⁷¹Ga and 122 for ⁶⁷Zn, in mb (Pyykkö, Mol. Phys. 116, 1328, 2018), the last good to 8%. The cores are frozen, so their polarisation is left out. Semicore r²SCAN frees the s and p shells under the metals' d shells, with their _sv_GW potentials at 520 eV. In, Ga and Zn count as bonded to O within 2.65, 2.35 and 2.5 Å, and to H within 2.45, 2.2 and 2.25, and H to O within 1.3.", "film's_making": "The film is modelled by 8 cubic, periodic and stoichiometric cells of 168 atoms, with no surface and no hydrogen of their own. A learned potential cooled each from a melt, at 270 K/ps from 1,900 to 700 K, at no pressure. r²SCAN relaxed the cells to zero pressure, though a cube keeps a shear stress of about 1 GPa, and aged them: it put a vacancy (neutral, and +2) or a proton at each O, or a hydride beside each metal atom, relaxed, undid that and relaxed again, and kept any form that was over 0.04 eV lower with no O–O or metal–metal bond. A wider search can still find lower ones. A sputtered or ALD film isn't made so, and its structure may differ.", "known_errors": "Against PySCF's r²SCAN with all electrons in 11 small molecules, the gradients at In, Ga and Zn were on average 10 to 12% too small with the usual potentials, and 2 to 4% with semicore ones, which free the next s and p shells. With either they were about 4% too small at O, and 3% too large at H. In four cells of amorphous InGaZnO₄, semicore potentials raised In's by 10%, Ga's by 9% and Zn's by 4%. No value here is corrected for that. In five defects' cells with the usual potentials, a cutoff of 600 eV or four k-points moved an element's in r²SCAN by under 1% on average. No larger cell was tried, and no second code has repeated a film.", "lab_check": "Against seven measured couplings of Zn, Ga and O in crystalline oxides and hydroxides, r²SCAN's median miss was 20%, which misses our bar of 15%, LAK's 20% and HSE06's 18%. r²SCAN's were 20 to 26% too small at three Ga, 43% at the one Zn, and up to 17% too large at three O. With semicore potentials, which we tried afterwards, its median miss was 18%. We found none at In or H, or in a film.", "series": "Quadrupole couplings: perfect cells of amorphous InGaZnO₄ (cooled at 270 K/ps)", "cell": {"name": "cell 2", "atoms": "In24 Ga24 Zn24 O96", "side_Å": 13.05, "film's_density_g/cm³": 5.75}, "¹¹⁵In": {"columns": "the atom (and its neighbours), its shortest and longest bonds in Å, C_Q in MHz in r²SCAN, LAK, HSE06 and semicore r²SCAN, and η in r²SCAN", "rows": ["0 (6 O) 2.08 2.53 -228 -227 -241 -243 0.40", "1 (6 O) 2.09 2.59 -239 -237 -253 -253 0.94", "2 (6 O) 2.06 2.35 -240 -237 -254 -254 0.81", "3 (4 O) 2.05 2.09 271 266 283 306 0.49", "4 (5 O) 2.06 2.22 259 256 269 292 0.47", "5 (6 O) 2.07 2.32 276 272 291 303 0.95", "6 (6 O) 2.10 2.27 -192 -190 -201 -207 0.09", "7 (6 O) 2.04 2.56 -338 -337 -358 -362 0.43", "8 (6 O) 2.06 2.30 181 180 191 193 0.74", "9 (5 O) 2.07 2.20 -186 -185 -198 -201 0.64", "10 (6 O) 2.05 2.50 206 206 216 218 0.84", "11 (6 O) 2.07 2.30 -134 -133 -140 -130 0.35", "12 (5 O) 2.02 2.24 138 137 143 140 0.47", "13 (5 O) 2.01 2.17 -182 -181 -193 -194 0.90", "14 (5 O) 2.06 2.27 420 412 442 475 0.56", "15 (6 O) 2.08 2.62 -270 -270 -286 -298 0.33", "16 (5 O) 2.07 2.26 131 128 138 145 0.56", "17 (5 O) 2.12 2.17 221 218 232 252 0.67", "18 (5 O) 2.04 2.39 188 185 197 194 0.41", "19 (5 O) 2.14 2.20 298 293 314 336 0.47", "20 (5 O) 2.05 2.22 238 234 252 265 0.93", "21 (5 O) 2.05 2.39 -252 -248 -270 -271 0.36", "22 (6 O) 2.12 2.32 -144 -142 -151 -163 0.86", "23 (6 O) 2.08 2.35 115 115 124 121 0.87"], "mean_size_of_C_Q_MHz": {"all": {"r²SCAN": 223, "LAK": 220, "HSE06": 235, "semicore r²SCAN": 242}, "the 11 with 5 O": {"r²SCAN": 228, "LAK": 225, "HSE06": 241, "semicore r²SCAN": 251}, "the 12 with 6 O": {"r²SCAN": 214, "LAK": 212, "HSE06": 225, "semicore r²SCAN": 229}}}, "⁷¹Ga": {"columns": "the atom (and its neighbours), its shortest and longest bonds in Å, C_Q in MHz in r²SCAN, LAK, HSE06 and semicore r²SCAN, and η in r²SCAN", "rows": ["24 (4 O) 1.80 1.92 -21.2 -21.2 -22.1 -23.4 0.76", "25 (4 O) 1.83 1.88 -9.1 -9.2 -9.6 -10.6 0.70", "26 (4 O) 1.80 1.91 19.8 20.0 20.8 21.7 0.18", "27 (4 O) 1.80 1.89 19.0 19.1 19.9 20.7 0.45", "28 (4 O) 1.84 1.94 28.5 28.7 29.3 31.2 0.95", "29 (4 O) 1.82 1.87 9.4 9.4 9.8 10.1 0.78", "30 (4 O) 1.80 1.92 16.7 16.7 17.2 17.7 0.80", "31 (4 O) 1.84 1.91 -17.2 -17.3 -18.0 -19.6 0.91", "32 (4 O) 1.83 1.91 14.0 14.2 14.6 14.9 0.67", "33 (4 O) 1.83 1.84 -13.2 -13.2 -13.8 14.1 0.97", "34 (4 O) 1.79 1.89 15.9 15.8 16.4 17.6 0.84", "35 (5 O) 1.89 2.06 -20.8 -20.9 -21.7 -23.0 0.46", "36 (4 O) 1.82 1.88 -17.5 -17.5 -18.3 -18.5 0.72", "37 (4 O) 1.80 1.88 13.9 13.9 14.5 14.9 0.56", "38 (5 O) 1.82 2.09 -10.8 -10.9 -11.2 -11.9 0.71", "39 (4 O) 1.80 1.89 16.0 15.9 16.3 17.4 0.75", "40 (4 O) 1.82 1.94 20.3 20.4 21.4 22.5 0.78", "41 (4 O) 1.84 1.87 -9.5 -9.4 -9.8 -10.5 0.40", "42 (4 O) 1.87 1.92 12.5 12.8 13.0 13.5 0.62", "43 (4 O) 1.82 1.89 15.0 15.0 15.3 16.3 0.38", "44 (4 O) 1.84 1.87 8.3 8.3 8.4 9.6 0.43", "45 (4 O) 1.78 1.87 -17.5 -17.5 -18.2 -18.9 0.91", "46 (4 O) 1.79 1.89 23.5 23.5 24.4 25.4 0.92", "47 (5 O) 1.86 2.19 20.1 20.3 20.7 22.2 0.71"], "mean_size_of_C_Q_MHz": {"all": {"r²SCAN": 16.2, "LAK": 16.3, "HSE06": 16.9, "semicore r²SCAN": 17.8}, "the 21 with 4 O": {"r²SCAN": 16.1, "LAK": 16.1, "HSE06": 16.7, "semicore r²SCAN": 17.6}, "the 3 with 5 O": {"r²SCAN": 17.2, "LAK": 17.4, "HSE06": 17.9, "semicore r²SCAN": 19.0}}}, "⁶⁷Zn": {"columns": "the atom (and its neighbours), its shortest and longest bonds in Å, C_Q in MHz in r²SCAN, LAK, HSE06 and semicore r²SCAN, and η in r²SCAN", "rows": ["48 (4 O) 1.90 2.11 39.2 39.9 39.8 41.0 0.79", "49 (3 O) 1.85 1.96 53.2 54.2 53.8 54.9 0.43", "50 (4 O) 1.91 2.14 25.8 26.3 26.3 26.2 0.93", "51 (4 O) 1.90 2.05 -19.5 -19.8 -20.3 -20.0 0.67", "52 (4 O) 1.95 2.08 23.9 24.3 24.2 25.3 0.54", "53 (5 O) 1.99 2.21 -18.7 -19.1 -19.6 -19.7 0.69", "54 (4 O) 1.85 2.09 -38.1 -38.1 -40.4 -39.1 0.24", "55 (5 O) 1.93 2.50 25.1 25.5 25.5 25.9 0.18", "56 (4 O) 1.89 2.14 25.8 26.3 26.5 26.1 0.44", "57 (5 O) 1.94 2.46 -21.7 -22.2 -22.8 -23.1 0.79", "58 (4 O) 1.94 2.08 -17.6 -17.9 -18.3 -18.7 0.44", "59 (4 O) 1.91 2.07 23.3 23.6 -24.1 24.4 0.98", "60 (4 O) 1.92 2.09 23.2 23.7 -24.1 -24.0 0.98", "61 (4 O) 1.89 1.99 20.5 20.7 20.8 21.8 0.13", "62 (4 O) 1.89 2.07 28.7 29.2 29.2 29.5 0.30", "63 (4 O) 1.86 2.15 31.2 31.6 32.2 31.4 0.62", "64 (4 O) 1.91 1.99 24.7 25.1 25.2 24.6 0.55", "65 (4 O) 1.97 2.02 13.0 13.5 13.5 14.1 0.72", "66 (4 O) 1.91 2.03 16.5 16.7 16.6 16.8 0.86", "67 (4 O) 1.90 2.11 -25.1 -25.3 -26.3 -26.9 0.89", "68 (4 O) 1.93 2.04 -21.5 -21.6 -23.0 -23.1 0.66", "69 (4 O) 1.88 2.09 -27.7 -27.9 -29.2 -28.9 0.56", "70 (4 O) 1.92 1.97 14.6 14.8 14.9 15.2 0.93", "71 (3 O) 1.84 1.94 47.6 48.4 48.3 49.4 0.51"], "mean_size_of_C_Q_MHz": {"all": {"r²SCAN": 26.1, "LAK": 26.5, "HSE06": 26.9, "semicore r²SCAN": 27.1}, "the 19 with 4 O": {"r²SCAN": 24.2, "LAK": 24.6, "HSE06": 25.0, "semicore r²SCAN": 25.1}, "the 3 with 5 O": {"r²SCAN": 21.8, "LAK": 22.3, "HSE06": 22.6, "semicore r²SCAN": 22.9}}}, "¹⁷O": {"columns": "the atom (and its neighbours), its shortest and longest bonds in Å, C_Q in MHz in r²SCAN, LAK, HSE06 and semicore r²SCAN, and η in r²SCAN", "rows": ["72 (InGaZn2) 1.85 2.14 -3.65 -3.36 -3.87 -3.64 0.29", "73 (In2Zn2) 1.94 2.59 4.35 4.18 4.39 4.32 0.39", "74 (Ga3) 1.85 1.92 5.74 5.33 5.97 5.76 0.49", "75 (InGa2) 1.87 2.27 3.59 3.42 3.69 3.59 0.54", "76 (In2Zn) 1.86 2.08 4.66 4.21 4.88 4.66 0.21", "77 (InGaZn2) 1.90 2.17 2.81 2.65 2.92 2.81 0.87", "78 (InGaZn) 1.81 2.12 5.30 4.94 5.49 5.31 0.40", "79 (InGa2) 1.85 2.12 5.55 5.15 5.79 5.56 0.73", "80 (In2GaZn) 1.84 2.32 3.56 3.35 3.65 3.55 0.92", "81 (InGaZn2) 1.94 2.25 3.12 2.86 3.28 3.11 0.68", "82 (In2Ga) 1.84 2.20 5.33 4.89 5.64 5.34 0.41", "83 (In3Zn) 1.87 2.23 2.04 1.98 2.08 2.04 0.31", "84 (In2GaZn) 1.84 2.30 -3.05 -2.94 -3.16 -3.05 0.64", "85 (InGaZn) 1.79 2.16 -4.05 -3.85 -4.21 -4.06 0.82", "86 (Ga2Zn2) 1.84 2.11 -2.49 -2.38 -2.61 -2.50 0.91", "87 (Ga3) 1.86 1.91 5.29 4.91 5.50 5.31 0.53", "88 (In2Zn) 1.94 2.06 5.32 4.94 5.61 5.31 0.68", "89 (InGa2) 1.92 2.14 -3.39 -3.26 -3.47 -3.40 0.93", "90 (InGaZn2) 1.89 2.35 3.57 3.30 3.73 3.58 0.70", "91 (InGaZn) 1.86 2.09 5.11 4.73 5.34 5.11 0.34", "92 (InZn2) 1.88 2.04 5.24 4.67 5.49 5.22 0.49", "93 (In3Ga) 1.90 2.56 3.59 3.44 3.73 3.60 0.26", "94 (In2Ga2) 1.82 2.62 4.40 4.15 4.61 4.42 0.27", "95 (In2Ga) 1.82 2.20 5.56 5.22 5.81 5.57 0.45", "96 (GaZn2) 1.82 1.97 4.43 4.01 4.64 4.44 0.32", "97 (InGaZn2) 1.91 2.19 -2.37 -2.27 -2.51 -2.38 0.38", "98 (In2Zn2) 2.07 2.19 3.20 3.09 3.35 3.19 0.24", "99 (In3) 2.07 2.14 5.44 5.17 5.64 5.45 0.17", "100 (In2Ga) 1.84 2.21 3.29 3.01 3.48 3.29 0.57", "101 (InGaZn2) 1.84 2.46 2.94 2.72 3.12 2.94 0.46", "102 (InGaZn) 1.88 2.07 4.28 3.94 4.50 4.28 0.34", "103 (InGaZn) 1.80 2.18 4.76 4.34 5.00 4.77 0.72", "104 (InGaZn) 1.86 2.06 3.82 3.47 4.06 3.82 0.25", "105 (In2Zn) 1.89 2.05 5.65 5.28 5.88 5.64 0.60", "106 (Ga2Zn) 1.86 1.94 5.36 4.91 5.56 5.36 0.32", "107 (InGa2) 1.84 2.06 5.60 5.25 5.79 5.60 0.39", "108 (InGaZn) 1.84 2.17 5.85 5.43 6.07 5.86 0.81", "109 (InGaZn) 1.80 2.12 4.93 4.51 5.17 4.92 0.67", "110 (In2Zn) 1.93 2.11 5.47 5.00 5.73 5.47 0.31", "111 (GaZn3) 1.91 2.12 2.94 2.86 3.00 2.94 0.80", "112 (In2Zn2) 2.03 2.15 4.29 3.94 4.52 4.28 0.31", "113 (InGa2) 1.84 2.14 5.02 4.54 5.29 5.02 0.51", "114 (In3Zn) 1.98 2.35 2.76 2.58 2.93 2.77 0.88", "115 (GaZn2) 1.84 1.97 3.52 3.33 3.65 3.52 0.92", "116 (InGaZn) 1.80 2.10 4.47 4.11 4.69 4.47 0.98", "117 (In2Ga) 1.83 2.24 4.94 4.54 5.22 4.95 0.65", "118 (In2Ga2) 1.89 2.25 2.84 2.70 2.93 2.85 0.24", "119 (GaZn2) 1.84 1.92 4.93 4.71 5.08 4.94 0.69", "120 (In2Zn2) 1.98 2.26 3.44 3.22 3.61 3.43 0.66", "121 (In2GaZn) 1.89 2.24 2.21 2.16 2.23 2.20 0.87", "122 (InGaZn) 1.82 2.15 -4.02 -3.74 4.22 -4.03 1.00", "123 (InGa2) 1.82 2.12 4.59 4.20 4.85 4.60 0.88", "124 (In3Ga) 1.87 2.53 3.08 2.86 3.16 3.08 0.39", "125 (InGaZn2) 1.84 2.17 -2.36 -2.27 -2.44 -2.37 0.19", "126 (In2Ga) 1.80 2.17 4.65 4.34 4.86 4.66 0.75", "127 (InGa2Zn) 1.89 2.24 1.78 1.75 1.74 1.78 0.55", "128 (Ga2Zn) 1.84 1.99 5.47 4.99 5.69 5.46 0.45", "129 (InZn2) 1.85 2.08 3.12 2.90 3.20 3.13 0.30", "130 (In2Zn) 1.91 2.07 4.60 4.07 4.88 4.60 0.64", "131 (InGaZn) 1.80 2.13 5.51 5.15 5.68 5.51 0.58", "132 (In3) 2.01 2.08 5.61 5.18 5.91 5.60 0.60", "133 (InGaZn2) 1.87 2.26 -1.28 -1.23 -1.35 -1.29 0.93", "134 (In2Ga2) 1.86 2.50 3.63 3.51 3.73 3.64 0.88", "135 (In2GaZn) 1.89 2.18 2.40 2.30 2.52 2.41 0.39", "136 (InGa2) 1.83 2.30 5.88 5.52 6.09 5.90 0.76", "137 (In2Ga) 1.87 2.20 6.02 5.53 6.30 6.03 0.39", "138 (In2Zn2) 1.99 2.50 3.41 3.18 3.60 3.41 0.92", "139 (InGaZn2) 1.83 2.18 2.87 2.72 3.00 2.88 0.80", "140 (InGa2) 1.80 2.24 5.16 4.77 5.42 5.19 0.69", "141 (In2Ga) 1.87 2.24 4.29 4.07 4.46 4.29 0.58", "142 (InGaZn) 1.82 2.10 5.74 5.24 5.97 5.74 0.76", "143 (InZn2) 1.89 2.09 1.73 1.60 1.81 1.73 0.39", "144 (InGaZn) 1.92 2.08 -4.42 -4.29 -4.57 -4.41 0.66", "145 (InGaZn) 1.84 2.07 3.22 3.08 3.29 3.21 0.42", "146 (InGaZn2) 1.84 2.20 -3.02 -2.92 -3.10 -3.03 0.69", "147 (In2Zn2) 1.97 2.19 -2.43 -2.38 -2.50 -2.43 0.10", "148 (Ga2Zn) 1.79 2.01 5.03 4.70 5.20 5.04 0.97", "149 (In3) 2.04 2.08 4.54 4.12 4.86 4.53 0.14", "150 (InGa2) 1.86 2.14 5.21 4.90 5.41 5.23 0.67", "151 (Ga3) 1.88 1.91 5.25 4.86 5.47 5.27 0.46", "152 (InGaZn) 1.78 2.16 4.54 4.20 4.76 4.55 0.39", "153 (InGaZn2) 1.88 2.29 3.88 3.66 4.04 3.88 0.28", "154 (InGa2) 1.82 2.25 4.62 4.24 4.86 4.63 0.53", "155 (InGa2) 1.87 2.20 5.50 5.14 5.73 5.51 0.75", "156 (In3) 2.06 2.13 3.54 3.20 3.77 3.54 0.47", "157 (In2GaZn) 1.87 2.32 2.57 2.42 2.70 2.58 0.83", "158 (In2Ga) 1.83 2.16 3.93 3.52 4.21 3.94 0.31", "159 (InGa3) 1.86 2.20 2.57 2.47 2.57 2.56 0.07", "160 (InGaZn2) 1.87 2.39 1.75 1.60 1.87 1.77 0.59", "161 (In2Zn2) 1.95 2.27 2.48 2.33 2.51 2.45 0.30", "162 (Zn4) 1.92 2.21 -2.81 -2.62 -2.93 -2.79 0.40", "163 (In3Zn) 2.08 2.24 3.81 3.42 4.09 3.81 0.21", "164 (In2Ga) 1.83 2.12 4.68 4.25 4.95 4.68 0.40", "165 (Ga2Zn) 1.84 1.96 4.74 4.33 4.95 4.75 0.34", "166 (Zn4) 1.91 2.08 2.89 2.74 2.99 2.87 0.47", "167 (In3Zn) 2.10 2.28 -3.35 -3.18 -3.57 -3.32 0.30"], "mean_size_of_C_Q_MHz": {"all": {"r²SCAN": 4.04, "LAK": 3.76, "HSE06": 4.21, "semicore r²SCAN": 4.04}, "the 57 with 3 metals": {"r²SCAN": 4.76, "LAK": 4.41, "HSE06": 4.98, "semicore r²SCAN": 4.77}, "the 39 with 4 metals": {"r²SCAN": 2.97, "LAK": 2.81, "HSE06": 3.09, "semicore r²SCAN": 2.97}}}, "run_times": ["r²SCAN ground state, with core levels and field gradients, in VASP (168 atoms): 799 s on 16 vCPUs (AMD EPYC).", "LAK ground state, with core levels and field gradients, in VASP (168 atoms): 852 s on 16 vCPUs (Intel Xeon).", "HSE06 ground state, with core levels and field gradients, in VASP (168 atoms): 2,729 s on 16 vCPUs (Intel Xeon).", "semicore r²SCAN ground state, with core levels and field gradients, in VASP (168 atoms): 3,365 s on 16 vCPUs (AMD EPYC)."]}